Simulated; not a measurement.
{"formula": "Cs2KTiBr6", "space_group": "Immm", "property": "refractive index and optical absorption", "method": {"name": "r²SCAN+U+rVV10 by independent particles, moved to HSE06's gap, without excitons, local fields, phonons or spin–orbit coupling", "program": "dft", "known_error": "We have no test on magnets, and in our tests on 54 other crystals with direct gaps over 1.2 eV, it missed the refractive index measured below the gap by 3% on average."}, "notes": ["In a magnet one shift for all transitions is crude, and those within an ion's own shell, which colour many such crystals, are missing.", "The onsets share the error of HSE06's gap. In our tests on 44 magnetic insulators of 3d metals, HSE06 missed the measured gap, mostly an edge of absorption, by 0.7 eV on average, and was usually too wide.", "Coordinates of k are in the reciprocal axes of the conventional cell.", "The remaining notes are on the crystal's structure and ground state.", "In our tests on five chlorides and bromides, the gap in r²SCAN with a U was up to 1.5 eV too narrow.", "r²SCAN+U+rVV10 can choose the wrong magnetic order, or give one to a crystal that really has none.", "A U can give moments to a compound with one d electron that really has none, as it does the metal SrVO₃, and VO₂, whose ions really pair.", "With a U, an order of the d orbitals can distort a crystal far more than it really does."], "caution": "The crystal's structure or ground state is in some doubt; see the notes after the results.", "structure": {"cell": {"a": 7.929, "b": 7.991, "c": 11.313}, "sites": [["Cs", "4i", 0, 0, 0.2505], ["K", "2b", 0, 0.5, 0.5], ["Ti", "2d", 0.5, 0, 0.5], ["Br", "4j", 0.5, 0, 0.2701], ["Br", "8n", 0.2285, 0.2707, 0]], "relaxed_in": "r²SCAN+U+rVV10 (U = 1.4 eV on Ti)", "starting_structure": "a calculated one from the Alexandria database"}, "values": {"refractive_index_at_long_wavelengths": 1.77, "electronic_permittivity": 3.14, "refractive_index_at_589_nm": 1.82, "refractive_index_at_589_nm_by_polarisation": {"along a": 1.83, "along b": 1.82, "along c": 1.81}, "abbe_number": null, "onset_of_direct_absorption_at_1_per_μm_eV": 2.82, "onset_above_band_gap_eV": 0.3, "onset_of_direct_absorption_at_10_per_μm_eV": 4.16, "direct_absorption_at_589_nm_per_μm": 0, "efficiency_of_an_ideal_solar_cell_0.5_μm_thick_by_direct_absorption_percent": 1.4}, "ground_state": {"method": "r²SCAN+U+rVV10", "program": "dft", "energy_above_hull_meV_per_atom": 17, "magnetic_order": "ferromagnetic", "kind_of_order_is_decided_in_this_method": false}, "notes_on_the_results": {"notes": ["Every transition is moved up by 0.92 eV, which makes the least direct gap 2.52 eV, as in HSE06. That is also its band gap.", "The transition across r²SCAN+U+rVV10's least direct gap, at the zone-boundary point k = (0, 0, 1), is forbidden or nearly so: its Kane energy 2|p|²/m is under 0.01 eV. The first transition at that point whose mean Kane energy is 1 eV or more lies 2.28 eV higher.", "Direct absorption that is under 1 per μm, but can still matter in a thick piece, begins at the least direct gap of 2.52 eV.", "The polarisations' onsets lie close together: their spread, from where one reaches 1 per μm to where all do, is 0.04 eV.", "Up to 10 eV, the mean ε₂, smoothed by 0.1 eV, has 5 peaks, of which the lowest in energy and the most prominent are 1.3 at 4.3 eV, 1.5 at 5.2 eV, 2.3 at 6.0 eV and 3.9 at 8.4 eV.", "The mean index rises by 0.0393 from 656 to 486 nm, for an Abbe number of 20.8, which doesn't count, since the crystal absorbs at or near those wavelengths.", "Sunlight (AM1.5G) offers 6.0 mA/cm² above the band gap of 2.52 eV, of which a film 500 nm thick on a mirror, with no reflection at its front, absorbs 0.7. With only the radiative loss of a perfect absorber with that gap, a film's efficiency would be 1.4%.", "The remaining notes are on the crystal's structure and ground state.", "The crystal's structure is within 0.1 Å of space group Fm-3m.", "The crystal's relaxation began in space group Fm-3m with 10 atoms in the primitive cell, and didn't keep that symmetry.", "The magnetic order is undecided, since the lowest states are too close to rank with confidence. The spins lie 7.9 Å or more apart and hardly couple, so they would be paramagnetic at all but the lowest temperatures.", "The gap depends on the order: in r²SCAN+U+rVV10 and on the same k-points, another state, with opposed spins and no net moment, has a gap that is 0.16 eV wider."]}, "run_times": {"this_property": ["HSE06 single point with band energies (10 atoms, 3×3×3 k-mesh, bands at 5 k-points, spin-polarised): 61 s on 16 vCPUs (Intel Xeon).", "r²SCAN+U+rVV10 single point with independent-particle optics (10 atoms, 128 k-points, 108 bands, k·p interpolation between the k-points, spin-polarised): 51 s on 16 vCPUs (Intel Xeon).", "r²SCAN+U+rVV10 single point with independent-particle optics (10 atoms, 128 k-points, 1 k-point for the optics, 26 empty bands, spin-polarised): 34 s on 16 vCPUs (Intel Xeon).", "Together these used 39 vCPU-minutes."]}}